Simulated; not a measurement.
{"formula": "MgCdSn2As4", "space_group": "I-4", "property": "surface energy and band edges", "of": {"face": "(0 0 1)", "terminations": ["half a plane of As, with CdSn at 1.51 Å beneath it as cut", "half a plane of As, with MgSn at 1.47 Å beneath it as cut"]}, "method": {"name": "r²SCAN+rVV10 on a slab, with HSE06 for the band edges that are marked so", "program": "dft", "known_error": "In our tests on ten faces, ionisation energies were on average 0.4 eV off in HSE06 and 0.8 in r²SCAN, and up to 1.1 and 1.7 too low (MgO), and seven faces' affinities 0.3 and 0.4 eV off on average, and up to 0.9 and 1.2; the surface energy is untested."}, "notes": ["The cut leaves half of one plane on each side, and a face that ends in a whole plane can have very different values.", "The cut breaks 5.4 Sn–As (2.61 Å), 2.7 Cd–As (2.65 Å) and 2.7 Mg–As (2.61 Å) bonds per nm², for the two new faces together.", "The slab's two sides differ, so its energy and stress are their means, and any pair of numbers is in the order of the terminations.", "The slab is bare and stoichiometric. A learned potential (PET-OMat) chose its cut and starting positions, from which r²SCAN+rVV10 relaxed it, with its middle held. A reconstruction may have been missed.", "The values leave out spin–orbit coupling."], "caution": "Some of these results are doubtful; see the notes after them.", "structure": {"cell": {"a": 6.094, "c": 11.909}, "sites": [["Mg", "2a", 0, 0, 0], ["Cd", "2c", 0, 0.5, 0.25], ["Sn", "2b", 0, 0, 0.5], ["Sn", "2d", 0, 0.5, 0.75], ["As", "8g", 0.2469, 0.2521, 0.8765]], "relaxed_in": "r²SCAN+rVV10", "starting_structure": "a calculated one from the Open Quantum Materials Database", "slab": {"atoms": 64, "thickness_A": 23.8, "surface_cell": {"a": 6.09, "b": 12.19, "gamma": 90.0}}}, "values": {"mean_surface_energy_J_per_m2": 0.8, "ionisation_energy_eV": [5.23, 5.26], "electron_affinity_eV": [4.68, 4.71], "ionisation_energy_hse06_eV": [5.37, 5.41], "electron_affinity_hse06_eV": [4.53, 4.57], "mean_tensile_surface_stress_averaged_over_directions_N_per_m": 1.0, "outer_atoms_move_out_from_slab_middle_A": [{"As": 0.09}, {"As": 0.13}]}, "ground_state": {"method": "r²SCAN+rVV10", "program": "dft", "energy_above_hull_meV_per_atom": 0, "magnetic_order": "none"}, "notes_on_the_results": {"notes": ["Relaxing forms new As–As bonds of 2.47 Å.", "It moves Sn atoms by up to 1.2 Å, so the values are of a face that has rearranged, and may no longer end as it was cut.", "Another cut of this face, which the learned potential puts about as low or lower, wasn't calculated to the end or failed a check.", "The remaining notes are on the crystal's structure and ground state.", "At its size, the gap in r²SCAN+rVV10 is typically 20 to 40% too narrow, by our tests, and can be under half the real one."]}, "run_times": {"this_property": ["The learned potential PET-OMat, first guess at the structure, which DFT may not use (8 atoms): 8 s on 4 vCPUs (AMD EPYC).", "The learned potential PET-OMat, screening and relaxations of candidate slabs, 4 runs (at most 128 atoms): from 20 s (1 face) to 3.0 min (14 faces) on 16 vCPUs, summing to 5.7 min.", "r²SCAN+rVV10 single point, 24 runs: from 17 s (24 atoms, 9 k-points, cell with vacuum) to 4.4 min (64 atoms, 40 k-points, cell with vacuum) on 16 vCPUs (AMD EPYC), summing to 32 min.", "r²SCAN+rVV10 single point, 2 runs (8 atoms): 21 s (128 k-points) and 27 s (140 k-points) on 4 vCPUs (AMD EPYC).", "r²SCAN+rVV10 relaxation in a fixed cell, 7 runs (cell with vacuum): from 35 s (24 atoms, 9 k-points, 5 steps) to 5.1 min (64 atoms, 20 k-points, 6 steps) on 16 vCPUs (AMD EPYC), summing to 16 min.", "r²SCAN+rVV10 single point with band energies, 2 runs (cell with vacuum): 82 s (40 atoms, 16 k-points, bands at 20 k-points) and 4.0 min (64 atoms, 15 k-points, bands at 17 k-points) on 16 vCPUs (AMD EPYC).", "r²SCAN+rVV10 single point with band energies, 2 runs (8 atoms, bands at 1 k-point): 8 s (75 k-points) and 10 s (5×5×5 k-mesh) on 4 vCPUs (AMD EPYC).", "HSE06 single point (8 atoms, 75 k-points): 18 s on 16 vCPUs (AMD EPYC).", "HSE06 single point (24 atoms, 9 k-points, cell with vacuum): 9.7 min on 16 vCPUs (AMD EPYC).", "HSE06 single point, 2 runs (48 atoms, 6 k-points, cell with vacuum): 33 to 36 min each on 32 vCPUs (AMD EPYC).", "Together these used 55 vCPU-hours.", "These runs were for 5 cuts of its faces together."]}}